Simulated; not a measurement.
{"formula": "BaIn2O4", "space_group": "Pnma", "property": "Seebeck coefficient against doping and temperature", "of": {"carriers": "holes"}, "method": {"name": "Boltzmann equation at a constant relaxation time, on HSE06's bands with spin–orbit coupling, as our own script fitted them to its levels and r²SCAN's", "program": "The DFT code and BoltzTraP2 26.3.1", "known_error": "In our only tests with gaps over 1 eV in r²SCAN, on three oxides and TiCoSb, whose gaps reach 2.2 eV, it fell short of all 14 measured coefficients, typically by a third."}, "notes": ["BoltzTraP2 interpolated the bands from 129 k-points that symmetry leaves distinct, and misses further points near the edges by about 3 meV.", "Each mass is that of one parabolic band with as many holes and the same conductivity or Seebeck coefficient.", "The values without an axis are for grains of all orientations side by side.", "While one sign of carrier conducts, the coefficient depends on how the relaxation time changes with energy, and not on its length. The second set of values has scattering in proportion to the density of states, which in doped crystals missed measurements by more, nearly always falling short, and sometimes had the wrong sign.", "Doping only moves the Fermi level in the static crystal's bands, which is crude at 10²¹ per cm³. Phonon drag and polarons are left out, and whether the crystal can be so doped or so heated isn't calculated.", "The remaining notes are on the crystal's structure and ground state.", "The gap in r²SCAN is typically 20 to 30% too narrow, by our tests."], "caution": "Some of these results are doubtful; see the notes after them.", "structure": {"cell": {"a": 10.158, "b": 3.328, "c": 11.761}, "sites": [["Ba", "4c", 0.2451, 0.25, 0.1514], ["In", "4c", 0.0701, 0.25, 0.3906], ["In", "4c", 0.0793, 0.25, 0.8937], ["O", "4c", 0.0716, 0.25, 0.5744], ["O", "4c", 0.2934, 0.25, 0.8471], ["O", "4c", 0.3857, 0.25, 0.5153], ["O", "4c", 0.4786, 0.25, 0.2825]], "relaxed_in": "r²SCAN", "starting_structure": "a calculated one from the Alexandria database"}, "values": {"net_doping_per_cm3": [1e+18, 1e+19, 1e+20, 1e+21], "seebeck_coefficient_microvolt_per_K": {"300 K": [767, 569, 370, 173], "600 K": [827, 628, 430, 232], "900 K": [864, 665, 467, 269]}, "seebeck_coefficient_with_scattering_by_density_of_states_microvolt_per_K": {"300 K": [729, 531, 334, 145], "600 K": [801, 603, 405, 208], "900 K": [842, 643, 445, 248]}, "seebeck_coefficient_by_axis_microvolt_per_K": {"a": {"300 K": [785, 587, 389, 196], "600 K": [876, 677, 479, 284], "900 K": [908, 710, 512, 313]}, "b": {"300 K": [768, 570, 372, 178], "600 K": [827, 629, 430, 233], "900 K": [866, 667, 469, 271]}, "c": {"300 K": [762, 563, 365, 164], "600 K": [808, 610, 411, 212], "900 K": [839, 640, 442, 243]}}, "conductivity_over_relaxation_time_1e18_per_ohm_m_s": {"300 K": [0.0071, 0.071, 0.7, 6.4], "600 K": [0.0047, 0.046, 0.46, 4.3], "900 K": [0.0034, 0.034, 0.34, 3.2]}, "conductivity_over_relaxation_time_by_axis_1e18_per_ohm_m_s": {"a": {"300 K": [0.0028, 0.028, 0.28, 2.7], "600 K": [0.0025, 0.025, 0.25, 2.4], "900 K": [0.0023, 0.023, 0.23, 2.3]}, "b": {"300 K": [0.0073, 0.073, 0.72, 6.6], "600 K": [0.0048, 0.048, 0.48, 4.5], "900 K": [0.0036, 0.036, 0.35, 3.4]}, "c": {"300 K": [0.011, 0.11, 1.1, 10], "600 K": [0.0067, 0.066, 0.66, 6.1], "900 K": [0.0044, 0.044, 0.44, 4.1]}}, "fermi_level_below_the_valence_band_top_eV": {"300 K": [-0.18, -0.12, -0.06, 0.01], "600 K": [-0.41, -0.29, -0.17, -0.04], "900 K": [-0.65, -0.48, -0.3, -0.11]}, "conductivity_mass_in_electron_masses": {"300 K": [4.0, 4.0, 4.0, 4.4], "600 K": [6.1, 6.1, 6.1, 6.5], "900 K": [8.3, 8.3, 8.3, 8.7]}, "seebeck_mass_in_electron_masses": {"300 K": [8.3, 8.3, 8.3, 7.6], "600 K": [6.6, 6.6, 6.6, 6.3], "900 K": [5.8, 5.9, 5.8, 5.7]}, "highest_power_factor_over_relaxation_time_1e10_W_per_m_K2_s": {"300 K": 19, "600 K": 23, "900 K": 23}, "doping_at_that_power_factor_per_cm3": {"300 K": 9e+20, "600 K": 1e+21, "900 K": 1e+21}, "seebeck_coefficient_at_that_power_factor_microvolt_per_K": {"300 K": 186, "600 K": 232, "900 K": 269}, "gap_of_these_bands_eV": 3.35}, "ground_state": {"method": "r²SCAN", "program": "dft", "energy_above_hull_meV_per_atom": 0, "magnetic_order": "none"}, "notes_on_the_results": {"notes": ["The bands are r²SCAN's, corrected by a fit to HSE06's own levels at 38 k-points. Near the edges the fit misses a point that is left out of it by about 7 meV, on average.", "The bands have a gap of 3.35 eV, against a gap of 2.50 eV in r²SCAN with spin–orbit coupling.", "Within 0.3 eV of their top, the valence bands have maxima at a point near k = (0.5, 0.45, 0) (2 valleys), at a point near k = (0, 0.28, 0.5) (2 valleys), at the zone-boundary point k = (0.5, 0.5, 0) (one valley, 0.01 eV lower), at a point near k = (0, 0.26, 0.5) (2 valleys, 0.02 eV lower) and further off at other points. Here k is in the reciprocal axes of the conventional cell. Near the valence band's top the fit misses one of HSE06's own levels by 27 meV, so a valley there may be only the fit's, and the holes' masses and coefficients may be well off. Valleys with a barrier of under 15 meV between them count as one.", "The highest power factor is sought among the dopings of 10¹⁷ to 10²¹ per cm³ that give the coefficient the carriers' own sign, and leave the Fermi level within 0.5 eV of the gap. At 600 and 900 K it is still rising at one of those limits."]}, "run_times": {"this_property": ["r²SCAN+SOC single point with band energies, 7 runs (28 atoms, 24 k-points): from 16 s (bands at 8 k-points) to 56 s (bands at 28 k-points) on 16 vCPUs, summing to 4.8 min.", "Gaussian-process model of a hybrid's correction to the bands, 3 runs: 1 to 3 s each on 4 vCPUs (Intel Xeon), summing to 6 s.", "HSE06+SOC single point with band energies, 5 runs (28 atoms, 12 k-points, bands at 6 k-points, light settings): 95 s to 3.1 min each on 32 vCPUs, summing to 12 min.", "BoltzTraP2, band interpolation and Boltzmann transport (28 atoms, 26 bands, 129 irreducible k-points): 6 s on 4 vCPUs (Intel Xeon).", "BoltzTraP2, band interpolation and search for valleys (28 atoms, 26 bands, 129 irreducible k-points): 3 s on 4 vCPUs (Intel Xeon).", "Together these used 7.5 vCPU-hours."]}}